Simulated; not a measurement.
{"formula": "NbVSi", "space_group": "Pnma", "property": "Bader charges", "method": {"name": "r²SCAN, with Bader's analysis of the density", "program": "our DFT code", "known_error": "In our tests on over 100 crystals, our DFT code's and VASP's mean charges of an element differed by 0.01 e in the median, and by about 0.3 e at most, in perchlorates, where our DFT code's match a calculation with all the electrons."}, "notes": ["A Bader charge is not an oxidation state: in a salt it's usually smaller, and in an alloy it also counts how the atoms share the space.", "Our own script averages the atoms' charges, and gives any maximum of the density on a bond between two like atoms of a non-metal or metalloid to those atoms.", "Electrons between the atoms, as in an electride, count as an atom's unless the density has a maximum there."], "values": {"mean_charges_e": {"Nb": 0.85, "V": 0.65, "Si": -1.49}, "mean_basin_volumes_Å3": {"Nb": 15.0, "V": 11.2, "Si": 17.7}}, "structure": {"cell": {"a": 6.535, "b": 3.397, "c": 7.916}, "sites": [["Nb", "4c", 0.0465, 0.25, 0.1686], ["V", "4c", 0.1291, 0.25, 0.5604], ["Si", "4c", 0.2526, 0.25, 0.862]], "relaxed_in": "r²SCAN", "starting_structure": "a calculated one from the Open Quantum Materials Database"}, "ground_state": {"method": "r²SCAN", "program": "our DFT code", "energy_above_hull_meV_per_atom": 0, "magnetic_order": "none"}, "run_times": {"this_property": ["Our DFT code, r²SCAN single point with Bader charges (12 atoms, 540 k-points): 18 s on 16 vCPUs (AMD EPYC)."]}}